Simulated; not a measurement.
{"formula": "Li3Ca2USe6", "space_group": "C2/m", "property": "magnetic ordering temperature, exchange couplings and magnons", "method": {"name": "r²SCAN fit to collinear orders' energies, with a classical Monte Carlo", "program": "The DFT code and UppASD 6.0.2", "known_error": "Our tests had too few crystals with such spins to give its error."}, "notes": ["The couplings are from the energies of collinear orders, with the relaxed crystal held. 10 runs were made, in cells of up to 24 atoms. The k-meshes have 18 to 24 points.", "The Curie–Weiss temperature is much rougher than an ordering temperature, and can have the wrong sign where couplings compete.", "With the same couplings, quantum spins S would have mean-field and Curie–Weiss temperatures (S + 1)/S times as large as these classical ones.", "The remaining notes are on the crystal's structure and ground state.", "A partly filled 5f shell has several states in r²SCAN, and a calculation can end in one that is up to 0.1 eV per atom above the lowest, with another gap and another ranking of the magnetic orders.", "The ground state's moments on uranium are the spins alone, without the orbital moments that spin–orbit coupling brings. The real moments on uranium, and their order, may be quite different, or they may vanish.", "r²SCAN puts the filled 5f levels of uranium too high and the empty ones too low, so the real gap may be much wider than r²SCAN's.", "With spin–orbit coupling a gap in r²SCAN is usually too narrow, so it needn't be nearer the real one than the gap without.", "r²SCAN can choose the wrong magnetic order, or give one to a crystal that really has none."], "caution": "Some of these results are doubtful; see the notes after them.", "structure": {"cell": {"a": 7.102, "b": 12.372, "c": 6.859, "beta": 109.79}, "sites": [["Li", "2a", 0, 0, 0], ["Li", "4g", 0, 0.3479, 0], ["Ca", "4h", 0, 0.1683, 0.5], ["U", "2d", 0, 0.5, 0.5], ["Se", "4i", 0.2631, 0, 0.7463], ["Se", "8j", 0.2395, 0.3431, 0.7538]], "relaxed_in": "r²SCAN", "starting_structure": "a calculated one from the Alexandria database"}, "values": {"neel_temperature_K": null}, "ground_state": {"method": "r²SCAN", "program": "dft", "energy_above_hull_meV_per_atom": 0, "magnetic_order": "antiferromagnetic"}, "notes_on_the_results": {"notes": ["Because of the f moments of U, none of the figures below is given as a value.", "They are fitted to E = −Σ J e·e over pairs of unit vectors, so a positive J favours parallel spins. There are 5 couplings, out to 9.0 Å, which take in those of longer bonds. They have as many terms as there are energies, so nothing tests the fit. The spins are U 1.0 μB, as their shares of the net moment when all are parallel. Spin–orbit coupling is left out, and the functional describes the f moments of U badly, so what follows may be far from the truth.", "The chief couplings in meV, each with the first atom's number of such neighbours and how their spins lie: U–U −0.26 (2 at 6.86 Å, opposed), −0.16 (2 at 7.10 Å, parallel), −0.19 (4 at 7.13 Å, parallel), −0.81 (2 at 8.03 Å, opposed), −0.37 (4 at 9.02 Å, opposed).", "All of one atom's couplings add up to: U +2.54 meV. In such a sum each counts as positive where it favours this order. In the model, parallel spins lie 3.6 meV per spin above this order, with the structure held.", "This order isn't quite stable in the model, but cooling it in UppASD finds nothing that is lower by a thousandth of its energy.", "In a classical Monte Carlo (UppASD) it orders at 5.8 K, against 9.8 K in mean field. In one direction the order has next to no stiffness, so the Monte Carlo's figure depends much on the shape of the sample that was simulated, and isn't given as a value. The Curie–Weiss temperature is −18 K for these classical spins.", "Since this order isn't stable in the model, it has no magnons.", "The remaining notes are on the crystal's structure and ground state.", "The ground state's band edges weren't searched for again with spin–orbit coupling, so its gap with that may be too wide."]}, "run_times": {"this_property": ["r²SCAN single point, 10 runs (24 atoms, spin-polarised): from 13 s (18 k-points) to 29 s (24 k-points) on 16 vCPUs, summing to 3.2 min.", "UppASD, classical Heisenberg Monte Carlo temperature scan with the model's ground state (2 spins and 14 couplings per cell, supercells of some thousands of spins): 23 s on 16 vCPUs (AMD EPYC).", "Together these used 58 vCPU-minutes."]}}